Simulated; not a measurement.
{"material": "Zr₅Ge₃ on AlAs(001)", "family": "metallic compounds on III–V and II–VI semiconductors", "design": {"semiconductor": "AlAs", "face": "(001)", "contact": "Zr5Ge3"}, "name": "Zr₅Ge₃ on AlAs(001)", "semiconductor": "AlAs", "semiconductor_face": "(001)", "contact": "Zr5Ge3", "contact_structure": "Mn₅Si₃ type", "contact_space_group": "P6_3/mcm", "spin": "none, so any magnetic order is left out", "terminating_element": null, "segregated_element": null, "method": "Periodic cells of alternating semiconductor and contact, each with two interfaces and its own orientation of the contact, which takes the strain. The learned potential PET-MAD chose each cell's endings and arrangement. Our DFT code then relaxed all but the semiconductor's middle in r²SCAN (PAW, 480 eV). A barrier joins r²SCAN's Fermi level to the bulk's HSE06 band edges through the electrostatic potential in that middle, with spin–orbit coupling in the valence edge. It and the interface energy are means of the cell's two interfaces. The interface energy is against the bulk semiconductor and the strained contact, whose strain energy is the learned potential's, at the chemical potentials given, which are in the middle of any range that is left free, and against the pure element for any added atoms. That with no reservoir has each cell at the potentials that favour it least, of those that the two crystals allow. A relaxation has settled once its forces are under 0.12 eV/Å and the next step promises under 0.03 eV, or once they are under 0.35 eV/Å and two steps have gained under 0.03 eV.", "check_against_measurements": {"summary": "This method failed its comparison with measurements on such contacts. Against 47 published barriers of cleanly laid contacts on III–V crystals, nearly all pure metals and two on an antimony-covered face, it was 0.30 eV off (root mean square), and 0.19 eV too low on average. The difference between two contacts on one crystal was 0.22 eV off, which is worse than the 0.17 eV of predicting none, though the difference between two semiconductors under one metal did beat that. These compounds, the ordered alloys and interface energies are unchecked. So these values are this method's, and aren't known to be a real contact's.", "properties": {}}, "notes": ["with one cell, the barrier is that of the arrangement found, and another search could give a different one", "arsenic's chemical potential is against its layers as r²SCAN relaxed them, which lie much further apart than in grey arsenic", "every interface is clean and at 0 K; the search lets the outer 3 to 4 Å of each crystal mix, which for a reactive metal can take up most or all of the contact, as that may be only 11 Å thick", "the search is short and can miss the lowest arrangement, and the barriers have no image lowering or band bending", "the k-mesh is shifted to leave out the zone's centre, so states at a band's very edge aren't sampled; a negative barrier means that the Fermi level lies in the band, and its size is rough", "VASP supplied the band edges' small steps from the k-mesh to the true extrema, and the spin–orbit shift"], "caution": "Some of these results are doubtful; see the notes after them.", "electron_barrier_eV": 0.75, "hole_barrier_eV": 1.25, "hse06_band_gap_eV": 1.99, "interface_energy_J_per_m2": 0.39, "interface_energy_with_no_reservoir_J_per_m2": 1.21, "values_are": "means over the cells", "cells_without_a_result": 0, "barrier_standard_error_eV": 0.14, "barrier_standard_error_is": "from the 0.14 eV by which such a contact's cells usually scatter", "chemical_potentials_against_the_elements_eV": {"Al": -0.63, "As": -0.63, "Zr": -0.71, "Ge": -1.18}, "cells": [{"contact_face": "(10-10)", "contact_strains_percent": [5.3, 1.1], "area_angstrom2": 96.7, "formula": "Al48As54Ge20Zr42", "electron_barrier_eV": 0.75, "hole_barrier_eV": 1.25, "interface_energy_J_per_m2": 0.39, "k_mesh": [6, 2, 1], "largest_force_eV_per_angstrom": 0.105, "relaxation_settled": true, "thickest_mixed_layer_angstrom": 0.4, "contact_atoms": 62, "contact_atoms_over_3.6_angstrom_from_the_semiconductors": 38, "structure_from_the_learned_potential": {"lattice_angstrom": [[4.014, 4.014, 0.0], [-12.041, 12.041, 0.0], [-4.191, 3.667, 36.912]], "species": ["Ge", "Ge", "Ge", "Ge", "Zr", "Zr", "Zr", "Zr", "Zr", "Zr", "Zr", "Zr", "As", "As", "Zr", "Zr", "As", "Zr", "Zr", "As", "As", "As", "Al", "Al", "Al", "Al", "Al", "Al", "As", "As", "As", "As", "As", "As", "Al", "Al", "Al", "Al", "Al", "Al", "As", "As", "As", "As", "As", "As", "Al", "Al", "Al", "Al", "Al", "Al", "As", "As", "As", "As", "As", "As", "Al", "Al", "Al", "Al", "Al", "Al", "As", "As", "As", "As", "As", "As", "Al", "Al", "Al", "Al", "Al", "Al", "As", "As", "As", "As", "As", "As", "Al", "Al", "Al", "Al", "Al", "Al", "As", "As", "As", "As", "As", "As", "Al", "Al", "Al", "Al", "Al", "Al", "As", "As", "As", "As", "As", "As", "Al", "Al", "Al", "Al", "Al", "Al", "As", "As", "As", "Zr", "Zr", "As", "As", "As", "Zr", "Zr", "Zr", "Zr", "Zr", "Zr", "Zr", "Zr", "Ge", "Ge", "Ge", "Ge", "Ge", "Ge", "Ge", "Ge", "Zr", "Zr", "Zr", "Zr", "Zr", "Zr", "Zr", "Zr", "Ge", "Ge", "Zr", "Zr", "Ge", "Ge", "Zr", "Zr", "Zr", "Zr", "Zr", "Zr", "Zr", "Zr", "Zr", "Zr", "Ge", "Ge", "Ge", "Ge"], "cartesian_positions_angstrom": [[-9.386, 14.273, -14.541], [-7.753, 8.616, -14.476], [-3.366, 8.284, -14.393], [-1.72, 2.656, -14.35], [-6.565, 13.414, -14.234], [-8.594, 11.424, -14.218], [-2.499, 5.502, -13.989], [-0.526, 7.54, -13.982], [-5.819, 6.752, -13.457], [-5.372, 10.113, -13.49], [0.138, 0.636, -13.459], [0.802, 4.157, -13.364], [-10.292, 11.066, -11.994], [-6.973, 11.752, -11.979], [-8.893, 13.728, -11.963], [-8.289, 9.127, -11.883], [-0.675, 5.877, -11.766], [-2.786, 7.924, -11.742], [-2.118, 3.189, -11.64], [-4.108, 5.367, -11.621], [-3.718, 10.518, -11.31], [0.492, 2.313, -11.239], [2.525, 4.426, -10.932], [-5.98, 10.038, -10.19], [-5.777, 6.132, -9.896], [-2.12, 5.882, -9.778], [-6.925, 14.059, -9.76], [-9.76, 14.063, -9.34], [-2.043, 3.756, -8.715], [-5.991, 12.025, -8.628], [-2.048, 8.053, -8.59], [-5.91, 8.134, -8.537], [2.044, 4.228, -8.434], [-10.114, 11.915, -8.335], [-0.075, 4.044, -7.205], [-3.968, 3.978, -7.187], [-8.014, 8.038, -7.168], [-7.989, 11.962, -7.096], [-3.989, 8.053, -7.041], [3.98, 4.059, -6.937], [-8.006, 9.985, -5.678], [-8.038, 13.998, -5.674], [-4.008, 5.987, -5.721], [-4.0, 10.074, -5.69], [-0.002, 2.1, -5.658], [-0.031, 6.023, -5.719], [-6.021, 6.021, -4.257], [-6.021, 10.034, -4.257], [-2.007, 2.007, -4.257], [-2.007, 6.021, -4.257], [-10.034, 10.034, -4.257], [2.007, 2.007, -4.257], [-6.021, 8.028, -2.838], [-6.021, 12.041, -2.838], [-2.007, 4.014, -2.838], [-2.007, 8.028, -2.838], [-10.034, 12.041, -2.838], [2.007, 4.014, -2.838], [-4.014, 4.014, -1.419], [-4.014, 8.028, -1.419], [0.0, 0.0, -1.419], [0.0, 4.014, -1.419], [-8.028, 8.028, -1.419], [-8.028, 12.041, -1.419], [-4.014, 6.021, 0.0], [-4.014, 10.034, 0.0], [0.0, 2.007, 0.0], [0.0, 6.021, 0.0], [-8.028, 10.034, 0.0], [-8.028, 14.048, 0.0], [-2.007, 2.007, 1.419], [-2.007, 6.021, 1.419], [-10.034, 10.034, 1.419], [2.007, 2.007, 1.419], [-6.021, 6.021, 1.419], [-6.021, 10.034, 1.419], [-2.007, 4.014, 2.838], [-2.007, 8.028, 2.838], [-10.034, 12.041, 2.838], [2.007, 4.014, 2.838], [-6.021, 8.028, 2.838], [-6.021, 12.041, 2.838], [0.0, 0.0, 4.257], [0.0, 4.014, 4.257], [-8.028, 8.028, 4.257], [-8.028, 12.041, 4.257], [-4.014, 4.014, 4.257], [-4.014, 8.028, 4.257], [-0.005, 2.027, 5.684], [0.038, 6.059, 5.689], [-8.076, 10.012, 5.69], [-7.995, 14.051, 5.696], [-3.987, 6.006, 5.682], [-4.035, 10.007, 5.697], [-1.995, 9.976, 7.058], [2.024, 2.043, 7.061], [-1.967, 6.038, 7.076], [-6.079, 10.035, 7.095], [-1.981, 2.132, 7.133], [-6.025, 13.934, 7.201], [1.912, 4.099, 8.434], [-10.05, 12.054, 8.433], [-6.064, 7.955, 8.443], [-2.016, 7.978, 8.592], [-6.204, 11.916, 8.641], [-1.855, 4.162, 8.63], [3.924, 4.072, 9.689], [-4.073, 11.675, 9.784], [-4.126, 8.006, 9.893], [-3.947, 4.108, 9.918], [0.267, 4.02, 10.211], [-9.582, 12.251, 10.82], [-7.747, 14.218, 11.163], [-4.368, 6.08, 11.284], [0.518, 1.872, 11.302], [-1.59, 5.765, 11.386], [-6.831, 11.662, 11.434], [-4.635, 9.799, 11.451], [1.13, 6.464, 11.438], [-8.225, 9.196, 11.625], [-3.496, 7.922, 13.189], [-9.973, 10.467, 13.221], [-9.515, 13.826, 13.22], [-4.146, 4.252, 13.217], [-0.854, 2.978, 13.446], [-6.572, 9.227, 13.768], [-4.594, 11.257, 13.775], [1.096, 5.044, 13.735], [-1.682, 5.858, 14.098], [-7.464, 11.994, 14.148], [-5.904, 6.383, 14.17], [-0.032, 0.208, 14.164], [1.316, 2.877, 15.592], [-2.935, 3.206, 15.599], [-8.832, 9.353, 15.664], [-4.5, 9.027, 15.687], [-1.753, 8.123, 16.005], [-3.768, 6.117, 16.009], [-9.769, 12.135, 16.004], [-7.759, 14.13, 16.012], [-1.063, 1.303, 16.602], [-6.966, 7.447, 16.666], [-6.42, 10.92, 16.636], [-0.548, 4.809, 16.547], [-11.474, 11.803, 18.292], [-5.441, 5.825, 18.33], [1.855, 2.452, 18.255], [-4.132, 8.544, 18.355], [-8.038, 12.426, 18.319], [-2.054, 6.418, 18.3], [-9.335, 9.726, 18.332], [-3.363, 3.699, 18.263], [-0.464, 4.815, 19.916], [-6.467, 10.878, 20.06], [-1.0, 1.321, 19.953], [-6.982, 7.386, 20.08], [-7.744, 14.11, 20.624], [-1.748, 8.136, 20.625], [-9.748, 12.099, 20.61], [-3.754, 6.121, 20.638], [1.449, 2.874, 20.894], [-4.54, 8.98, 21.045], [-2.934, 3.26, 20.905], [-8.893, 9.301, 21.016]]}, "structure_relaxed_in_r2scan": {"lattice_angstrom": [[4.014, 4.014, 0.0], [-12.041, 12.041, 0.0], [-4.182, 3.643, 36.895]], "species": ["Ge", "Ge", "Ge", "Ge", "Zr", "Zr", "Zr", "Zr", "Zr", "Zr", "Zr", "Zr", "As", "As", "Zr", "Zr", "As", "Zr", "Zr", "As", "As", "As", "Al", "Al", "Al", "Al", "Al", "Al", "As", "As", "As", "As", "As", "As", "Al", "Al", "Al", "Al", "Al", "Al", "As", "As", "As", "As", "As", "As", "Al", "Al", "Al", "Al", "Al", "Al", "As", "As", "As", "As", "As", "As", "Al", "Al", "Al", "Al", "Al", "Al", "As", "As", "As", "As", "As", "As", "Al", "Al", "Al", "Al", "Al", "Al", "As", "As", "As", "As", "As", "As", "Al", "Al", "Al", "Al", "Al", "Al", "As", "As", "As", "As", "As", "As", "Al", "Al", "Al", "Al", "Al", "Al", "As", "As", "As", "As", "As", "As", "Al", "Al", "Al", "Al", "Al", "Al", "As", "As", "As", "Zr", "Zr", "As", "As", "As", "Zr", "Zr", "Zr", "Zr", "Zr", "Zr", "Zr", "Zr", "Ge", "Ge", "Ge", "Ge", "Ge", "Ge", "Ge", "Ge", "Zr", "Zr", "Zr", "Zr", "Zr", "Zr", "Zr", "Zr", "Ge", "Ge", "Zr", "Zr", "Ge", "Ge", "Zr", "Zr", "Zr", "Zr", "Zr", "Zr", "Zr", "Zr", "Zr", "Zr", "Ge", "Ge", "Ge", "Ge"], "cartesian_positions_angstrom": [[-9.405, 14.283, -14.542], [-7.782, 8.636, -14.489], [-3.374, 8.285, -14.409], [-1.732, 2.673, -14.358], [-6.58, 13.44, -14.244], [-8.604, 11.457, -14.218], [-2.502, 5.506, -13.97], [-0.531, 7.56, -14.001], [-5.812, 6.79, -13.417], [-5.387, 10.124, -13.461], [0.159, 0.655, -13.419], [0.765, 4.167, -13.352], [-10.294, 11.04, -11.992], [-6.965, 11.776, -11.978], [-8.906, 13.737, -11.946], [-8.272, 9.119, -11.869], [-0.688, 5.914, -11.77], [-2.798, 7.951, -11.749], [-2.132, 3.177, -11.638], [-4.119, 5.382, -11.578], [-3.698, 10.534, -11.308], [0.485, 2.347, -11.234], [2.479, 4.387, -10.925], [-5.951, 10.003, -10.218], [-5.796, 6.104, -9.846], [-2.204, 5.887, -9.785], [-6.912, 14.005, -9.781], [-9.78, 14.066, -9.33], [-2.037, 3.775, -8.684], [-5.978, 11.988, -8.621], [-2.04, 8.044, -8.544], [-5.901, 8.123, -8.518], [2.038, 4.23, -8.424], [-10.091, 11.882, -8.355], [-0.079, 4.05, -7.193], [-3.962, 3.986, -7.176], [-8.001, 8.032, -7.166], [-7.977, 11.954, -7.098], [-3.983, 8.053, -7.025], [3.998, 4.06, -6.963], [-8.01, 9.983, -5.667], [-8.034, 14.002, -5.674], [-4.009, 5.988, -5.698], [-4.001, 10.077, -5.672], [0.0, 2.095, -5.653], [-0.022, 6.024, -5.702], [-6.021, 6.021, -4.257], [-6.021, 10.034, -4.257], [-2.007, 2.007, -4.257], [-2.007, 6.021, -4.257], [-10.034, 10.034, -4.257], [2.007, 2.007, -4.257], [-6.021, 8.028, -2.838], [-6.021, 12.041, -2.838], [-2.007, 4.014, -2.838], [-2.007, 8.028, -2.838], [-10.034, 12.041, -2.838], [2.007, 4.014, -2.838], [-4.014, 4.014, -1.419], [-4.014, 8.028, -1.419], [0.0, 0.0, -1.419], [0.0, 4.014, -1.419], [-8.028, 8.028, -1.419], [-8.028, 12.041, -1.419], [-4.014, 6.021, 0.0], [-4.014, 10.034, 0.0], [0.0, 2.007, 0.0], [0.0, 6.021, 0.0], [-8.028, 10.034, 0.0], [-8.028, 14.048, 0.0], [-2.007, 2.007, 1.419], [-2.007, 6.021, 1.419], [-10.034, 10.034, 1.419], [2.007, 2.007, 1.419], [-6.021, 6.021, 1.419], [-6.021, 10.034, 1.419], [-2.007, 4.014, 2.838], [-2.007, 8.028, 2.838], [-10.034, 12.041, 2.838], [2.007, 4.014, 2.838], [-6.021, 8.028, 2.838], [-6.021, 12.041, 2.838], [0.0, 0.0, 4.257], [0.0, 4.014, 4.257], [-8.028, 8.028, 4.257], [-8.028, 12.041, 4.257], [-4.014, 4.014, 4.257], [-4.014, 8.028, 4.257], [-0.001, 2.025, 5.68], [0.033, 6.052, 5.674], [-8.073, 10.016, 5.684], [-8.006, 14.049, 5.691], [-3.993, 6.007, 5.676], [-4.03, 10.01, 5.69], [-1.992, 9.981, 7.071], [2.016, 2.048, 7.089], [-1.97, 6.027, 7.074], [-6.072, 10.022, 7.102], [-1.988, 2.116, 7.125], [-6.032, 13.935, 7.192], [1.87, 4.105, 8.456], [-10.055, 12.046, 8.428], [-6.04, 7.958, 8.451], [-1.996, 7.97, 8.579], [-6.189, 11.919, 8.622], [-1.872, 4.136, 8.605], [3.903, 4.089, 9.687], [-4.063, 11.676, 9.782], [-4.081, 8.016, 9.907], [-3.941, 4.143, 9.932], [0.185, 4.032, 10.243], [-9.642, 12.162, 10.838], [-7.698, 14.237, 11.161], [-4.412, 6.094, 11.259], [0.578, 1.888, 11.277], [-1.602, 5.919, 11.339], [-6.864, 11.67, 11.433], [-4.632, 9.817, 11.446], [1.13, 6.504, 11.46], [-8.248, 9.202, 11.631], [-3.511, 7.911, 13.146], [-9.94, 10.461, 13.249], [-9.472, 13.844, 13.195], [-4.151, 4.284, 13.216], [-0.841, 2.952, 13.424], [-6.599, 9.255, 13.763], [-4.611, 11.273, 13.749], [1.109, 5.036, 13.68], [-1.665, 5.861, 14.08], [-7.463, 11.986, 14.162], [-5.91, 6.384, 14.207], [-0.045, 0.205, 14.18], [1.368, 2.87, 15.554], [-2.941, 3.21, 15.564], [-8.844, 9.37, 15.664], [-4.499, 9.018, 15.676], [-1.76, 8.123, 15.993], [-3.754, 6.1, 15.985], [-9.784, 12.152, 16.005], [-7.751, 14.134, 16.011], [-1.058, 1.348, 16.596], [-6.994, 7.456, 16.666], [-6.392, 10.887, 16.652], [-0.507, 4.789, 16.523], [-11.493, 11.813, 18.292], [-5.448, 5.834, 18.315], [1.856, 2.471, 18.234], [-4.132, 8.553, 18.35], [-8.026, 12.417, 18.305], [-2.044, 6.385, 18.276], [-9.317, 9.721, 18.339], [-3.344, 3.681, 18.243], [-0.445, 4.767, 19.896], [-6.425, 10.86, 20.021], [-1.045, 1.342, 19.937], [-7.002, 7.411, 20.06], [-7.73, 14.102, 20.614], [-1.75, 8.127, 20.602], [-9.738, 12.099, 20.591], [-3.76, 6.12, 20.604], [1.459, 2.835, 20.897], [-4.526, 8.966, 21.045], [-2.962, 3.28, 20.91], [-8.906, 9.322, 21.023]]}}], "notes_on_the_results": {"notes": ["in cell 1 the two interfaces together are rich in the semiconductor's anions, as the search could choose among a face's endings and add atoms; a real contact with fewer to draw on could have another barrier", "the search could add or remove atoms at the chemical potentials given, as if from a reservoir, and the interface energy includes what that gained; had the two crystals been their only source, with pure elements left over, the same cells would give 1.21 J/m², or less if those elements reacted in turn"]}, "run_times": ["structure search with the learned potential PET-MAD (164 atoms): 856 s on 16 vCPUs (AMD EPYC).", "r²SCAN relaxation in our DFT code (164 atoms): 176 s on 16 vCPUs (AMD EPYC).", "r²SCAN single point in our DFT code (164 atoms): 237 s on 60 vCPUs (AMD EPYC)."]}